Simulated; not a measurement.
{"step": "H2O* + O* → 2 OH*", "face": "η₂-CuAl(001)", "about": "Part of a network of reactions for the thermal atomic layer deposition of CuAl on itself. The slab was cut from the crystal at rev-vdW-DF2's lattice (a = 12.064, b = 4.085, c = 6.914 Å), and is 11.3 Å thick, with its lowest 70% of atoms held and Al and Cu outermost. That cell is monoclinic, with β = 124.9°. In rev-vdW-DF2 it had the lowest surface energy of 43 endings of 6 low-index faces that aren't polar, each in its smallest cell, at chemical potentials midway between those of the film's equilibria with its two neighbouring solids. In rev-vdW-DF2's tests of this slab with Cl, CO and an adatom, a finer k-mesh than the energies' moved an energy of adsorption by up to 0.02 eV (1.6%), a wider cell (where the site was the same) by 0.01 eV (1.1%), and more held layers by 0.05 eV (3.6%), where the percentages are of those energies' mean size. The film is taken to be this form of the crystal, though it may grow in another, or be amorphous.", "method": "Plane-wave PAW DFT in our DFT code. rev-vdW-DF2 made the structures and vibrations, from starts that learned potentials proposed, and r²SCAN+rVV10, optB88-vdW and RPBE are single points on those structures. optB88-vdW is close kin to rev-vdW-DF2, so their agreement shows little, and RPBE has no dispersion, so it binds large fragments too weakly. A star marks what is adsorbed. Each fragment is alone in its cell on a clean face, where a film that grows is crowded and rough. Energies are electronic, with no zero-point energy unless they say so. The slab is Al60Cu55, with its lowest 80 atoms held, in a cell of 1.23 nm² by 27.5 Å, with a dipole correction. Its k-mesh is 2×2 shifted for structures and 3×3 shifted for energies, which are extrapolated from a Gaussian smearing of 0.2 eV. Each energy had a search for lower electronic states. rev-vdW-DF2's also tested for a magnet, and the other methods have spin only where it found one. Wavenumbers are with the slab held still, so by the reduced mass the stretch of a bond to one of its atoms is too low, by up to about half where that atom is much the lighter. Reactants and products are each at their lowest found, and apart, from runs that aren't among those timed here. Atoms count as bonded within 1.22 times the sum of their covalent radii plus 0.1 Å, and hollows of different stacking aren't told apart.", "search": "The learned potential PET-MAD began 18 scans and 40 guesses with the bonds half made, and refined the lowest, which it also tried at 24 other places. Another learned potential climbed from 32 copies of the lowest tops. DFT tried 3 of the lowest paths, and a lower one may exist. Moves between sites and conformers are taken to be faster than the step. One calculator jumped between all these structures, which is the likely cause of any warning on its trajectory's energy.", "known_errors": ["Against 15 barriers of small molecules on Ru, Rh, Ir and NiAl, derived from measurements (three are those of functionals that match molecular beams, one of them RPBE), the mean absolute error was 0.41 eV (46% of the mean size) in rev-vdW-DF2, 0.50 (55%) in r²SCAN+rVV10, 0.35 (39%) in optB88-vdW and 0.16 (18%) in RPBE. On average rev-vdW-DF2 put the 7 from the gas 0.56 eV (77%) too low, the 5 splittings on the surface 0.29 eV (31%) too low and the 3 recombinations 0.28 eV (22%) too high. In rev-vdW-DF2, 29 differences between them of over 0.2 eV (0.87 on average) were 58% off, and 86% had the right sign. So rev-vdW-DF2 missed our pass mark (0.2 eV and 25%, with differences under 50% off and 85% right in sign). RPBE met it. Trends between faces are barely tested. No measured case had a halogen, a precursor or a large ligand, or was on Mo or a silicide.", "A random 162 steps were searched again on PET-MAD alone, about three times as hard and from another seed. In rev-vdW-DF2 its top was over 0.1 eV lower (about 14% of a typical barrier) in 24, and that much higher in 11. Only 10 of the lower ones were converged saddles that lead to the products, and those were at most 0.5 eV lower.", "As a test of the program alone, VASP made r²SCAN+rVV10 single points on the same structures for 1099 steps of smaller fragments without spin. Its barriers differed from our DFT code's by a mean 0.004 eV (0.6% of their mean size), and by at most 0.03."], "outcome": "The top is a saddle that was converged on DFT's forces, with a negative curvature along its mode. DFT relaxations from its two sides gave the structures before and after it. Those could stop at 0.05 eV/Å, so either may be a shelf and no true minimum.", "top_above_the_reactants_eV": {"rev-vdW-DF2": 0.19, "r²SCAN+rVV10": 0.19, "optB88-vdW": 0.2, "RPBE": 0.24, "range": "0.05 eV, 24% of their mean size (0.01 eV without RPBE)"}, "reaction_energy_eV": {"rev-vdW-DF2": -0.83, "r²SCAN+rVV10": -0.82, "optB88-vdW": -0.86, "RPBE": -0.78, "range": "0.08 eV, 10% of their mean size (0.04 eV without RPBE)", "signs": "agree"}, "rates": {"about": "By transition-state theory, at kT/h over the highest in free energy of the top and the two sides, with no tunnelling, diffusion or count of equivalent paths. Where two fragments meet, a constant is per site, and is to be multiplied by both coverages. The adsorbate's atoms vibrate harmonically on a rigid slab, with imaginary modes and those under 50 cm⁻¹ raised to that, which understates the entropy of what is loosely bound.", "°C": [200, 300, 400], "forward": {"rev-vdW-DF2_zero_point_change_to_the_top_eV": -0.1, "rev-vdW-DF2_prefactor_over_the_top_at_300_°C_per_s": "2.7e+12", "log10_rate_constant_per_s": {"rev-vdW-DF2": [11.5, 11.7, 11.8], "r²SCAN+rVV10": [11.4, 11.6, 11.7], "optB88-vdW": [11.3, 11.5, 11.7], "RPBE": [11.0, 11.2, 11.4], "range": [0.5, 0.5, 0.4], "range_without_RPBE": [0.2, 0.2, 0.1]}}, "backward": {"rev-vdW-DF2_zero_point_change_to_the_top_eV": -0.09, "rev-vdW-DF2_prefactor_over_the_top_at_300_°C_per_s": "6.3e+12", "log10_rate_constant_per_s": {"rev-vdW-DF2": [2.9, 4.6, 5.8], "r²SCAN+rVV10": [2.9, 4.6, 5.8], "optB88-vdW": [2.4, 4.2, 5.5], "RPBE": [2.9, 4.6, 5.8], "range": [0.5, 0.4, 0.3], "range_without_RPBE": [0.5, 0.4, 0.3]}}}, "in_rev-vdW-DF2": {"apart": {"H2O*": "O to 1 Al", "O*": "O to 2 Al", "OH*": "O to 2 Al"}, "along_the_path": {"before": {"eV_against_the_top_on_the_structures_mesh": -0.27, "parting_O1–H2_Å": 0.98, "forming_H2–O4_Å": 2.64, "bonded": "O to 1 Al; O to 2 Al"}, "top": {"eV_against_the_top_on_the_structures_mesh": 0.0, "parting_O1–H2_Å": 1.17, "forming_H2–O4_Å": 1.31, "bonded": "O to 1 Al; H to 1 Al; O to 2 Al"}, "after": {"eV_against_the_top_on_the_structures_mesh": -0.82, "parting_O1–H2_Å": 2.49, "forming_H2–O4_Å": 0.98, "bonded": "O to 1 Al; O to 2 Al"}}, "at_the_top": {"bonds_to_the_slab_Å": {"O1–Al(s)": [1.91], "H2–Al(s)": [1.99], "O4–Al(s)": [1.77, 1.91]}, "own_bonds_Å": {"O1–H2": 1.17, "O1–H3": 0.97}, "bader_charge_e": -1.72, "bader_charges_e": {"O1": -1.31, "H2": 0.61, "H3": 0.56, "O4": -1.58}, "work_function_eV": {"clean": 4.09, "with_it": 4.22}, "largest_move_of_a_slab_atom_Å": 0.75, "wavenumbers_cm-1": "986i 81 151 274 376 427 505 645 784 1230 1793 3678", "structure_Å": "O1 0.00 0.00 2.28; H2 1.11 0.37 2.20; H3 -0.68 0.69 2.39; O4 2.09 0.17 1.36; Al(s) 0.52 -0.49 0.51; Al(s) 3.22 0.89 0.19"}}, "run_times": ["a search for a fragment's poses with the learned potential PET-MAD (118 atoms): 144 s on 16 vCPUs (AMD EPYC).", "a search for a step's saddles with the learned potential PET-MAD (119 atoms): 990 s on 16 vCPUs (AMD EPYC).", "rev-vdW-DF2 search for a saddle and its ends in our DFT code, with the learned potential PET-MAD choosing the steps, 2 runs (119 atoms): 875 to 1,114 s each on 16 vCPUs (AMD EPYC, Intel Xeon).", "rev-vdW-DF2 relaxation of a slab in our DFT code (115 atoms): 109 s on 16 vCPUs (Intel Xeon).", "rev-vdW-DF2 single point on a slab in our DFT code, with a search for lower electronic states, 3 runs (115 to 119 atoms): 61 to 696 s each on 16 vCPUs (AMD EPYC, Intel Xeon).", "r²SCAN+rVV10 single point on a slab in our DFT code, with a search for lower electronic states, 2 runs (115 to 119 atoms): 171 to 453 s each on 16 vCPUs (AMD EPYC, Intel Xeon).", "optB88-vdW single point on a slab in our DFT code, with a search for lower electronic states, 2 runs (115 to 119 atoms): 73 to 266 s each on 16 vCPUs (AMD EPYC, Intel Xeon).", "RPBE single point on a slab in our DFT code, with a search for lower electronic states, 2 runs (115 to 119 atoms): 43 to 115 s each on 16 vCPUs (AMD EPYC, Intel Xeon).", "searches for saddles and their ends with a learned potential, and not DFT (119 atoms): 12 s on one shared H100.", "rev-vdW-DF2 force constants of an adsorbate by finite differences in our DFT code (119 atoms): 892 s on 16 vCPUs (Intel Xeon)."]}